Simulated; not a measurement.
{"formula": "Ba2MgGa2As4", "space_group": "C2/m", "property": "lattice thermal conductivity", "of": {"temperature_K": 300}, "method": {"name": "the phonons' Boltzmann equation with three-phonon, four-phonon and isotope scattering, and wave-like tunnelling between branches, on forces from r²SCAN+rVV10", "program": "The DFT code, phono3py 4.13 and FourPhonon 1.3, with our own scripts for the force constants", "known_error": "In our test of r²SCAN near 300 K on 7 crystals with such strongly damped phonons, it was typically a factor of 1.4 from the measured value, and mostly too low."}, "notes": ["The crystal is taken as perfectly ordered, and any mixing of its elements on one kind of site, as in a solid solution, would usually lower the conductivity, and greatly if their masses differ widely.", "The conductivity is a mean over directions, for the perfect lattice as it is at 0 K, whether or not that survives to this temperature.", "The force constants were fitted to the forces in 158 randomly displaced supercells, without the long-range forces of Born charges, for which the crystal's gap in r²SCAN+rVV10 is too narrow.", "The strongest bonds set the cubic forces' share, which says little of a loosely held atom.", "The carriers' medians are weighted by the heat that each mode carries, and that of the free path needn't be the product of the other two. These medians follow whichever modes still carry the heat, so more scattering can raise them.", "The carriers' speed along a direction is only its part that way, and the figures that name no direction are of the mean.", "Branches are counted from the lowest at each wavevector.", "The phonons' mesh has 1,350 wavevectors, and a listed mode's share of the heat is that of all its equivalent wavevectors together. The modes nearest Γ also stand for the longer waves that the mesh misses, so their shares, and those of the lowest frequencies, depend on the mesh. The four-phonon rates are sampled at random, so the lifetime and share of a mode that is scattered mostly that way can be far off.", "Tunnelling between branches is in the conductivity, and is left out of the shares of the heat and of the medians.", "An element's sites are numbered in the order in which the structure lists them.", "Wavevectors q are in the reciprocal axes of the conventional cell."], "caution": "Some of these results are doubtful; see the notes after them.", "structure": {"cell": {"a": 15.852, "b": 4.05, "c": 7.523, "beta": 108.85}, "sites": [["Ba", "4i", 0.1227, 0, 0.5479], ["Mg", "2a", 0, 0, 0], ["Ga", "4i", 0.334, 0, 0.0171], ["As", "4i", 0.2132, 0, 0.1899], ["As", "4i", 0.4831, 0, 0.2358]], "relaxed_in": "r²SCAN+rVV10", "starting_structure": "a calculated one from the Alexandria database"}, "values": {"conductivity_W_per_m_K": 1.3, "conductivity_by_axis_W_per_m_K": {"a": 0.9, "b": 1.9, "c": 1.0}, "principal_conductivities_W_per_m_K": [0.88, 1.1, 1.9], "isotopically_pure_conductivity_W_per_m_K": 1.3, "conductivity_in_100_nm_grains_W_per_m_K": 1.0, "conductivity_by_axis_within_one_100_nm_grain_W_per_m_K": {"a": 0.73, "b": 1.5, "c": 0.75}, "frequency_below_which_heat_is_carried_in_100_nm_grains_cm-1": {"50%": 50, "90%": 121}, "percent_of_heat_by_the_lowest_three_branches_in_100_nm_grains": 57, "lattice_thermal_diffusivity_mm2_per_s": 0.83, "isochoric_heat_capacity_MJ_per_m3_K": 1.56, "heat_carriers": {"median_free_path_nm": 15, "median_speed_km_per_s": 2.0, "median_lifetime_ps": 6.6, "percent_of_heat_capacity_that_carries_half_the_heat": 0.78}, "heat_carriers_along_the_best_direction": {"median_speed_km_per_s": 1.5, "median_lifetime_ps": 4.7, "percent_of_heat_capacity_that_carries_half_the_heat": 1.0}, "heat_carriers_along_the_worst_direction": {"median_speed_km_per_s": 1.4, "median_lifetime_ps": 7.4, "percent_of_heat_capacity_that_carries_half_the_heat": 0.39}, "frequency_below_which_heat_is_carried_cm-1": {"50%": 38, "90%": 114}, "percent_of_heat_by_frequency_cm-1": {"0 to 20": 18, "20 to 40": 35, "40 to 60": 15, "60 to 80": 10, "80 to 100": 7, "100 to 120": 7, "120 to 140": 3, "over 140": 5}, "percent_of_heat_by_branch": {"1": 16, "2": 27, "3": 24, "4": 3, "5": 5, "6": 2, "7 to 27": 24}, "modes_that_carry_the_most_heat": [{"branch": 3, "at": "q = (0, 1/15, 0)", "equivalent_wavevectors": 2, "frequency_cm-1": 25, "speed_km_per_s": 4.5, "lifetime_ps": 47, "percent_of_heat": 4.7}, {"branch": 2, "at": "q = (0, 1/15, 1/9)", "equivalent_wavevectors": 4, "frequency_cm-1": 19, "speed_km_per_s": 2.4, "lifetime_ps": 81, "percent_of_heat": 3.6}, {"branch": 3, "at": "q = (0, 0, 1/9)", "equivalent_wavevectors": 2, "frequency_cm-1": 22, "speed_km_per_s": 4.2, "lifetime_ps": 41, "percent_of_heat": 3.1}, {"branch": 3, "at": "q = (1/5, 1/15, 0)", "equivalent_wavevectors": 4, "frequency_cm-1": 30, "speed_km_per_s": 4.2, "lifetime_ps": 13, "percent_of_heat": 1.7}, {"branch": 3, "at": "q = (1/5, 1/15, −1/9)", "equivalent_wavevectors": 4, "frequency_cm-1": 30, "speed_km_per_s": 3.8, "lifetime_ps": 14, "percent_of_heat": 1.5}, {"branch": 2, "at": "q = (1/5, 1/15, −1/9)", "equivalent_wavevectors": 4, "frequency_cm-1": 19, "speed_km_per_s": 2.5, "lifetime_ps": 31, "percent_of_heat": 1.4}, {"branch": 3, "at": "q = (1/5, 0, −1/9)", "equivalent_wavevectors": 2, "frequency_cm-1": 22, "speed_km_per_s": 3.8, "lifetime_ps": 23, "percent_of_heat": 1.4}, {"branch": 3, "at": "q = (0, 1/15, 1/9)", "equivalent_wavevectors": 4, "frequency_cm-1": 31, "speed_km_per_s": 4.0, "lifetime_ps": 11, "percent_of_heat": 1.4}], "heat_capacity_weighted_anharmonic_linewidth_percent_of_frequency": 4.9, "that_linewidth_without_four_phonon_scattering_percent": 2.6, "cubic_forces_at_classical_thermal_displacements_percent_of_harmonic": 21, "four_phonon_percent_of_heat_carrying_phonons_scattering": 23, "tunnelling_percent_of_conductivity": 13}, "ground_state": {"method": "r²SCAN+rVV10", "program": "dft", "energy_above_hull_meV_per_atom": 64, "magnetic_order": "none"}, "notes_on_the_results": {"notes": ["The direction of the lowest principal value lies 17° from a.", "The conductivity would be 40% higher without four-phonon scattering, and 1% lower in the relaxation-time approximation.", "Our own correction for the longest sound waves, which phono3py's mesh samples poorly, gives 11% of the conductivity.", "The grains' walls are taken to scatter every phonon. The conductivity in grains includes 0.17 W/(m K) of tunnelling, which was calculated again with the walls' scattering added to the modes' widths. The values by axis within one grain include tunnelling.", "Tunnelling isn't calculated again for the mean values without four-phonon scattering and with one isotope of each element, but is held at 0.17 W/(m K).", "By the fitted force constants, the lowest optical mode at Γ is 52 cm⁻¹, moving the atoms mostly along b, with 93% of its kinetic energy on Ba; and the lowest mode of the waves that double the cell, at q = (1, 0, 1/2), is 34 cm⁻¹, moving the atoms mostly along b, with 46% of its kinetic energy on Ba, 35% on As (21% on As1 and 14% on As2) and 18% on Ga. Under 40 cm⁻¹ the fit can be off by tens of cm⁻¹, and can hide a weak instability. A mode can be low because its atoms are heavy, so these shares needn't show which atom is held most loosely.", "At 300 K its phonons are strongly damped. Heat then also shifts their frequencies, which is left out, and can change the value by a third or more.", "A separate calculation of its harmonic spectrum, by frozen waves, found no imaginary mode at its own wavevectors.", "The remaining notes are on the crystal's structure and ground state.", "In r²SCAN+rVV10, a gap as narrow as this crystal's is often half the real one, or less."]}, "run_times": {"this_property": ["Drawing of randomly displaced supercells: 1 s on 4 vCPUs (AMD EPYC).", "r²SCAN+rVV10 single point, 162 runs: from 9 s (27 atoms, 3×3×3 k-mesh) to 64 s (45 atoms, 48 k-points) on 16 vCPUs, summing to 52 min.", "phono3py and FourPhonon, phonon Boltzmann transport with three-phonon scattering and randomly sampled four-phonon processes, after a fit of force constants to given forces (9 atoms, 1,350 three-phonon q-points): 7.0 min on 16 vCPUs (AMD EPYC).", "Together these used 16 vCPU-hours."]}}